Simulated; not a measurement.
{"formula": "KNaPaBr6", "space_group": "P-31c", "property": "refractive index and optical absorption", "method": {"name": "r²SCAN+rVV10 by independent particles, moved to HSE06's gap, without excitons, local fields, phonons or spin–orbit coupling", "program": "dft", "known_error": "We have no test on magnets, and in our tests on 54 other crystals with direct gaps over 1.2 eV, it missed the refractive index measured below the gap by 3% on average."}, "notes": ["Spin–orbit coupling, which is left out, splits a partly filled f shell, and may change the gap and this spectrum markedly.", "The onsets share the error of HSE06's gap. We have no test on such magnets, and in our tests on four magnetic dioxides of actinides HSE06 missed the measured gap by 0.3 eV on average.", "The remaining notes are on the crystal's structure and ground state.", "Few compounds of Pa have been made, so a missing competing phase is likelier than usual.", "A partly filled 5f shell has several states in r²SCAN, and a calculation can end in one that is up to 0.1 eV per atom above the lowest, with another gap and another ranking of the magnetic orders.", "r²SCAN puts the filled 5f levels of protactinium too high and the empty ones too low, so the real gap may be much wider than r²SCAN's, as it was by 1.5 to 2 eV in our tests of three dioxides.", "With spin–orbit coupling a gap in r²SCAN+rVV10 is usually too narrow, so it needn't be nearer the real one than the gap without.", "r²SCAN+rVV10 can choose the wrong magnetic order, or give one to a crystal that really has none."], "caution": "Some of these results are doubtful; see the notes after them.", "structure": {"cell": {"a": 7.414, "c": 13.576}, "sites": [["K", "2b", 0, 0, 0], ["Na", "2c", "1/3", "2/3", 0.25], ["Pa", "2d", "2/3", "1/3", 0.25], ["Br", "12i", 0.013, 0.3703, 0.6305]], "relaxed_in": "r²SCAN+rVV10", "starting_structure": "a calculated one from the Alexandria database"}, "values": {"refractive_index_at_long_wavelengths": 1.69, "electronic_permittivity": 2.84, "refractive_index_at_589_nm": 1.71, "birefringence_at_long_wavelengths": 0.005, "birefringence_at_589_nm": 0.006, "abbe_number": 39, "onset_of_direct_absorption_at_1_per_μm_eV": 4.75, "onset_above_band_gap_eV": 1.34, "onset_of_direct_absorption_at_10_per_μm_eV": 5.86, "direct_absorption_at_589_nm_per_μm": 0, "efficiency_of_an_ideal_solar_cell_0.5_μm_thick_by_direct_absorption_percent": 0.1}, "ground_state": {"method": "r²SCAN+rVV10", "program": "dft", "energy_above_hull_meV_per_atom": 16, "magnetic_order": "ferromagnetic", "kind_of_order_is_decided_in_this_method": false}, "notes_on_the_results": {"notes": ["Every transition is moved up by 2.12 eV, which makes the least direct gap 3.41 eV, as in HSE06. That is also its band gap, to within 0.02 eV.", "The transition across r²SCAN+rVV10's least direct gap, at Γ, is forbidden or nearly so: its Kane energy 2|p|²/m is under 0.01 eV. The first transition at that point whose mean Kane energy is 1 eV or more lies 2.85 eV higher.", "Direct absorption that is under 1 per μm, but can still matter in a thick piece, begins at the least direct gap of 3.41 eV.", "The polarisations' onsets lie close together: their spread, from where one reaches 1 per μm to where all do, is 0.05 eV.", "Up to 10 eV, the mean ε₂, smoothed by 0.1 eV, has peaks of 0.38 at 4.9 eV, 1.9 at 6.4 eV and 4.8 at 8.0 eV.", "The shift exceeds the gap that it corrects, so the strength of the absorption near the edge is uncertain. Where that absorption is strong, the index is uncertain too, even at long wavelengths. In a magnet one shift for all transitions is crude, and those within an ion's own shell, which colour many such crystals, are missing. With Pa, spin–orbit coupling could lower the edge by anything from almost nothing to about 1.2 eV, and no value from this spectrum is corrected for that. If p, d or f levels of Pa form a band edge, spin–orbit coupling mixes them, which can brighten a weak or forbidden transition, though not one that parity forbids. r²SCAN+rVV10 misplaces the f levels of Pa, so the transitions from or to them are unreliable.", "The remaining notes are on the crystal's structure and ground state.", "The ground state's moments on protactinium are the spins alone, without the orbital moments that spin–orbit coupling brings. The real moments on protactinium, and their order, may be quite different, or they may vanish.", "The magnetic order is undecided, since the lowest states are too close to rank with confidence. The spins lie 7.4 Å or more apart and hardly couple, so they would be paramagnetic at all but the lowest temperatures."]}, "run_times": {"this_property": ["HSE06 single point with band energies (18 atoms, 12 k-points, bands at 4 k-points, spin-polarised): 2.6 min on 16 vCPUs (AMD EPYC).", "HSE06 single point with band energies (18 atoms, 12 k-points, bands at 4 k-points, spin-polarised): 5.2 min on 32 vCPUs (Intel Xeon).", "PBEsol+U single point, 2 runs (18 atoms, 2×2×2 k-mesh, spin-polarised): 16 to 39 s each on 4 vCPUs (Intel Xeon).", "PBEsol+U search for the lowest filling of the orbitals (18 atoms, 2×2×2 k-mesh, spin-polarised, light settings): 90 s on 4 vCPUs (Intel Xeon).", "r²SCAN+rVV10 single point with independent-particle optics, 2 runs (18 atoms, 75 k-points, spin-polarised): 38 s (1 k-point for the optics, 55 empty bands) and 18 min (134 empty bands, k·p interpolation between the k-points) on 16 vCPUs.", "Together these used 8.6 vCPU-hours."]}}